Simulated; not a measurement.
{"formula": "Y6MnS8", "space_group": "Fm-3m", "property": "band gap", "method": {"name": "HSE06, without phonons or spin–orbit coupling", "program": "dft", "known_error": "In our tests HSE06 left no gap in two magnets that are measured to have one of about 1 eV or more."}, "notes": ["The calculation keeps the crystal's symmetry, so it could miss a gap that needs orbitals or charges to order, or atoms to pair.", "The remaining notes are on the crystal's structure and ground state.", "Without a U, r²SCAN can turn an insulating sulfide or selenide with moments into a metal, as r²SCAN did GaV₄S₈ in our tests, though most such metals had no gap in HSE06 either.", "r²SCAN can give a metal moments that are too large, or that the real one lacks, and can choose the wrong order."], "caution": "The crystal's structure or ground state is in some doubt; see the notes after the results.", "structure": {"cell": {"a": 10.982}, "sites": [["Y", "24d", 0, 0.25, 0.25], ["Mn", "4a", 0, 0, 0], ["S", "8c", 0.25, 0.25, 0.25], ["S", "24e", 0.2414, 0, 0]], "relaxed_in": "r²SCAN", "starting_structure": "a calculated one from the Alexandria database"}, "values": {"band_gap_eV": 0.0}, "ground_state": {"method": "r²SCAN", "program": "dft", "energy_above_hull_meV_per_atom": 44, "band_gap_eV": 0.0, "magnetic_order": "antiferromagnetic", "kind_of_order_is_decided_in_this_method": false}, "notes_on_the_results": {"notes": ["The remaining notes are on the crystal's structure and ground state.", "The magnetic order is undecided, since the lowest states are too close to rank with confidence."]}, "run_times": {"this_property": ["HSE06 single point with band energies, 2 runs (30 atoms, 32 k-points, bands at 5 k-points, spin-polarised): 88 s to 1.8 min each on 32 vCPUs (AMD EPYC).", "PBEsol+U single point, 2 runs (30 atoms, 4 k-points, spin-polarised): 18 to 19 s each on 4 vCPUs (AMD EPYC).", "PBEsol+U search for the lowest filling of the orbitals (30 atoms, 4 k-points, spin-polarised, light settings): 22 s on 4 vCPUs (AMD EPYC).", "Together these used 1.8 vCPU-hours."]}}